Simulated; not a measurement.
{"formula": "Ba2NbN3", "space_group": "C2/c", "property": "infrared spectrum", "method": {"name": "r²SCAN, from the harmonic vibrations at Γ and the Born charges", "program": "dft", "known_error": "In our tests of r²SCAN on 200 measured infrared and Raman lines of 41 crystals, half of the frequencies were within 1.6% and nine in ten within 7%, soft ones worst, but no intensity was compared with a measurement."}, "notes": ["By symmetry, the optical modes are 17Ag + 19Bg, seen in Raman spectra alone; and 16Au + 17Bu, seen in infrared spectra alone.", "Only a few kinds of bond are examined in naming a mode's motion, so it may also stretch others.", "The lines are at their harmonic, transverse frequencies. Stability away from Γ wasn't calculated. Intensities are areas, averaged over directions and for a mole of the formula as it's written. A relative one has the largest as 100, and is null where symmetry forbids the line. Brackets give the direction of the field that is absorbed. Only the main shares of the kinetic energy are given.", "The remaining notes are on the crystal's structure and ground state.", "The gap in r²SCAN is typically 20 to 30% too narrow, by our tests."], "caution": "Some of these results are doubtful; see the notes after them.", "structure": {"cell": {"a": 6.174, "b": 11.815, "c": 13.278, "beta": 91.49}, "sites": [["Ba", "8f", 0.2426, 0.1138, 0.4237], ["Ba", "8f", 0.2464, 0.1986, 0.8569], ["Nb", "8f", 0.2386, 0.498, 0.3338], ["N", "4e", 0, 0.0063, 0.25], ["N", "4e", 0, 0.567, 0.25], ["N", "8f", 0.1852, 0.3435, 0.3707], ["N", "8f", 0.223, 0.0895, 0.0495]], "relaxed_in": "r²SCAN", "starting_structure": "a calculated one from the Materials Project"}, "values": {"infrared_active_lines": 33, "strongest_line_cm-1": 678, "its_intensity_km_per_mol": 1992, "total_intensity_km_per_mol": 7784, "highest_polar_longitudinal_frequency_cm-1": 900, "lines": [{"frequency_cm-1": 45, "symmetry": "Bg", "relative_intensity": null, "raman_active": true, "kinetic_energy": "Ba 70%, Nb 21%"}, {"frequency_cm-1": 52, "symmetry": "Bu (⊥ b)", "relative_intensity": 0, "raman_active": false, "kinetic_energy": "Ba 84%"}, {"frequency_cm-1": 56, "symmetry": "Au (∥ b)", "relative_intensity": 0, "raman_active": false, "kinetic_energy": "Ba 89%"}, {"frequency_cm-1": 57, "symmetry": "Ag", "relative_intensity": null, "raman_active": true, "kinetic_energy": "Ba 79%"}, {"frequency_cm-1": 62, "symmetry": "Ag", "relative_intensity": null, "raman_active": true, "kinetic_energy": "Ba 70%, Nb 18%"}, {"frequency_cm-1": 69, "symmetry": "Bg", "relative_intensity": null, "raman_active": true, "kinetic_energy": "Ba 95%"}, {"frequency_cm-1": 71, "symmetry": "Ag", "relative_intensity": null, "raman_active": true, "kinetic_energy": "Ba 84%"}, {"frequency_cm-1": 72, "symmetry": "Au (∥ b)", "relative_intensity": 0, "raman_active": false, "kinetic_energy": "Ba 95%"}, {"frequency_cm-1": 74, "symmetry": "Bu (⊥ b)", "relative_intensity": 2, "raman_active": false, "kinetic_energy": "Ba 90%"}, {"frequency_cm-1": 78, "symmetry": "Bg", "relative_intensity": null, "raman_active": true, "kinetic_energy": "Ba 91%"}, {"frequency_cm-1": 88, "symmetry": "Bu (⊥ b)", "relative_intensity": 1, "raman_active": false, "kinetic_energy": "Ba 85%"}, {"frequency_cm-1": 96, "symmetry": "Bg", "relative_intensity": null, "raman_active": true, "kinetic_energy": "Ba 97%"}, {"frequency_cm-1": 98, "symmetry": "Ag", "relative_intensity": null, "raman_active": true, "kinetic_energy": "Ba 99%"}, {"frequency_cm-1": 99, "symmetry": "Au (∥ b)", "relative_intensity": 0, "raman_active": false, "kinetic_energy": "Ba 90%"}, {"frequency_cm-1": 102, "symmetry": "Bg", "relative_intensity": null, "raman_active": true, "kinetic_energy": "Ba 85%"}, {"frequency_cm-1": 103, "symmetry": "Ag", "relative_intensity": null, "raman_active": true, "kinetic_energy": "Ba 94%"}, {"frequency_cm-1": 107, "symmetry": "Au (∥ b)", "relative_intensity": 0, "raman_active": false, "kinetic_energy": "Ba 94%"}, {"frequency_cm-1": 111, "symmetry": "Bu (⊥ b)", "relative_intensity": 0, "raman_active": false, "kinetic_energy": "Ba 96%"}, {"frequency_cm-1": 114, "symmetry": "Au (∥ b)", "relative_intensity": 0, "raman_active": false, "kinetic_energy": "Ba 89%"}, {"frequency_cm-1": 116, "symmetry": "Bu (⊥ b)", "relative_intensity": 15, "raman_active": false, "kinetic_energy": "Ba 34%, N 34%, Nb 31%"}, {"frequency_cm-1": 121, "symmetry": "Bg", "relative_intensity": null, "raman_active": true, "kinetic_energy": "Ba 80%"}, {"frequency_cm-1": 122, "symmetry": "Ag", "relative_intensity": null, "raman_active": true, "kinetic_energy": "Ba 89%"}, {"frequency_cm-1": 126, "symmetry": "Bg", "relative_intensity": null, "raman_active": true, "kinetic_energy": "Nb 41%, Ba 40%, N 19%"}, {"frequency_cm-1": 132, "symmetry": "Au (∥ b)", "relative_intensity": 12, "raman_active": false, "kinetic_energy": "Ba 45%, Nb 35%, N 21%"}, {"frequency_cm-1": 133, "symmetry": "Ag", "relative_intensity": null, "raman_active": true, "kinetic_energy": "N 58%, Ba 30%"}, {"frequency_cm-1": 146, "symmetry": "Bu (⊥ b)", "relative_intensity": 9, "raman_active": false, "kinetic_energy": "N 43%, Ba 36%, Nb 21%"}, {"frequency_cm-1": 149, "symmetry": "Ag", "relative_intensity": null, "raman_active": true, "kinetic_energy": "Ba 43%, N 34%, Nb 23%"}, {"frequency_cm-1": 155, "symmetry": "Bg", "relative_intensity": null, "raman_active": true, "kinetic_energy": "Nb 41%, N 35%, Ba 23%"}, {"frequency_cm-1": 158, "symmetry": "Au (∥ b)", "relative_intensity": 0, "raman_active": false, "kinetic_energy": "N 68%, Nb 20%"}, {"frequency_cm-1": 163, "symmetry": "Bu (⊥ b)", "relative_intensity": 0, "raman_active": false, "kinetic_energy": "Nb 51%, N 36%"}, {"frequency_cm-1": 173, "symmetry": "Bu (⊥ b)", "relative_intensity": 8, "raman_active": false, "kinetic_energy": "N 58%, Ba 23%, Nb 18%"}, {"frequency_cm-1": 177, "symmetry": "Bg", "relative_intensity": null, "raman_active": true, "kinetic_energy": "Nb 53%, N 36%"}, {"frequency_cm-1": 193, "symmetry": "Bg", "relative_intensity": null, "raman_active": true, "kinetic_energy": "N 69%, Nb 26%"}, {"frequency_cm-1": 193, "symmetry": "Au (∥ b)", "relative_intensity": 0, "raman_active": false, "kinetic_energy": "N 91%"}, {"frequency_cm-1": 196, "symmetry": "Ag", "relative_intensity": null, "raman_active": true, "kinetic_energy": "N 55%, Nb 38%"}, {"frequency_cm-1": 214, "symmetry": "Au (∥ b)", "relative_intensity": 5, "raman_active": false, "kinetic_energy": "N 66%, Nb 21%"}, {"frequency_cm-1": 229, "symmetry": "Ag", "relative_intensity": null, "raman_active": true, "kinetic_energy": "N 56%, Nb 42%"}, {"frequency_cm-1": 242, "symmetry": "Bg", "relative_intensity": null, "raman_active": true, "kinetic_energy": "N 99%"}, {"frequency_cm-1": 253, "symmetry": "Bu (⊥ b)", "relative_intensity": 1, "raman_active": false, "kinetic_energy": "N 95%"}, {"frequency_cm-1": 260, "symmetry": "Bg", "relative_intensity": null, "raman_active": true, "kinetic_energy": "N 91%"}, {"frequency_cm-1": 266, "symmetry": "Au (∥ b)", "relative_intensity": 3, "raman_active": false, "kinetic_energy": "Nb 50%, N 48%"}, {"frequency_cm-1": 269, "symmetry": "Ag", "relative_intensity": null, "raman_active": true, "kinetic_energy": "N 84%, Nb 15%"}, {"frequency_cm-1": 279, "symmetry": "Bu (⊥ b)", "relative_intensity": 0, "raman_active": false, "kinetic_energy": "N 86%"}, {"frequency_cm-1": 309, "symmetry": "Bu (⊥ b)", "relative_intensity": 15, "raman_active": false, "kinetic_energy": "N 78%, Nb 22%"}, {"frequency_cm-1": 325, "symmetry": "Bu (⊥ b)", "relative_intensity": 10, "raman_active": false, "kinetic_energy": "N 79%, Nb 20%"}, {"frequency_cm-1": 332, "symmetry": "Bg", "relative_intensity": null, "raman_active": true, "kinetic_energy": "N 85%"}, {"frequency_cm-1": 333, "symmetry": "Au (∥ b)", "relative_intensity": 0, "raman_active": false, "kinetic_energy": "N 83%, Nb 16%"}, {"frequency_cm-1": 336, "symmetry": "Ag", "relative_intensity": null, "raman_active": true, "kinetic_energy": "N 95%"}, {"frequency_cm-1": 340, "symmetry": "Au (∥ b)", "relative_intensity": 0, "raman_active": false, "kinetic_energy": "N 73%, Nb 27%"}, {"frequency_cm-1": 351, "symmetry": "Bg", "relative_intensity": null, "raman_active": true, "kinetic_energy": "N 89%"}, {"frequency_cm-1": 358, "symmetry": "Ag", "relative_intensity": null, "raman_active": true, "kinetic_energy": "N 69%, Nb 30%"}, {"frequency_cm-1": 366, "symmetry": "Bg", "relative_intensity": null, "raman_active": true, "kinetic_energy": "N 96%"}, {"frequency_cm-1": 381, "symmetry": "Ag", "relative_intensity": null, "raman_active": true, "kinetic_energy": "N 69%, Nb 30%"}, {"frequency_cm-1": 386, "symmetry": "Au (∥ b)", "relative_intensity": 2, "raman_active": false, "kinetic_energy": "N 70%, Nb 29%"}, {"frequency_cm-1": 393, "symmetry": "Bu (⊥ b)", "relative_intensity": 1, "raman_active": false, "kinetic_energy": "N 97%"}, {"frequency_cm-1": 465, "symmetry": "Ag", "relative_intensity": null, "raman_active": true, "kinetic_energy": "N 69%, Nb 31%"}, {"frequency_cm-1": 469, "symmetry": "Au (∥ b)", "relative_intensity": 7, "raman_active": false, "kinetic_energy": "N 72%, Nb 28%"}, {"frequency_cm-1": 636, "symmetry": "Ag", "relative_intensity": null, "raman_active": true, "kinetic_energy": "N 80%, Nb 20%", "motion": "stretches Nb–N"}, {"frequency_cm-1": 638, "symmetry": "Bg", "relative_intensity": null, "raman_active": true, "kinetic_energy": "N 81%, Nb 19%", "motion": "stretches Nb–N"}, {"frequency_cm-1": 640, "symmetry": "Bu (⊥ b)", "relative_intensity": 16, "raman_active": false, "kinetic_energy": "N 83%, Nb 17%", "motion": "stretches Nb–N"}, {"frequency_cm-1": 658, "symmetry": "Bu (⊥ b)", "relative_intensity": 84, "raman_active": false, "kinetic_energy": "N 82%, Nb 18%", "motion": "stretches Nb–N"}, {"frequency_cm-1": 665, "symmetry": "Au (∥ b)", "relative_intensity": 87, "raman_active": false, "kinetic_energy": "N 82%, Nb 18%", "motion": "stretches Nb–N"}, {"frequency_cm-1": 675, "symmetry": "Bg", "relative_intensity": null, "raman_active": true, "kinetic_energy": "N 89%", "motion": "stretches Nb–N"}, {"frequency_cm-1": 678, "symmetry": "Bu (⊥ b)", "relative_intensity": 100, "raman_active": false, "kinetic_energy": "N 90%", "motion": "stretches Nb–N"}, {"frequency_cm-1": 740, "symmetry": "Bg", "relative_intensity": null, "raman_active": true, "kinetic_energy": "N 86%", "motion": "stretches Nb–N"}, {"frequency_cm-1": 776, "symmetry": "Ag", "relative_intensity": null, "raman_active": true, "kinetic_energy": "N 93%", "motion": "stretches Nb–N"}, {"frequency_cm-1": 787, "symmetry": "Au (∥ b)", "relative_intensity": 0, "raman_active": false, "kinetic_energy": "N 92%", "motion": "stretches Nb–N"}, {"frequency_cm-1": 891, "symmetry": "Bu (⊥ b)", "relative_intensity": 7, "raman_active": false, "kinetic_energy": "N 99%", "motion": "stretches Nb–N"}, {"frequency_cm-1": 896, "symmetry": "Bg", "relative_intensity": null, "raman_active": true, "kinetic_energy": "N 99%", "motion": "stretches Nb–N"}]}, "ground_state": {"method": "r²SCAN", "program": "dft", "energy_above_hull_meV_per_atom": 0, "magnetic_order": "none"}, "notes_on_the_results": {"notes": ["The second strongest line, at 665 cm⁻¹, is 87% as strong as the strongest, so a small error could make them change places.", "The Born charges, as means over directions and each element's atoms, are 2.69 for Ba, 3.62 for Nb and −3.00 for N. A line's dipole needn't follow from the mean Born charges, since their principal values run from −6.33 to −1.18 for N."]}, "run_times": {"this_property": ["r²SCAN DFPT Γ-point phonons, permittivity and Born charges with their ground state (24 atoms, 30 k-points, further k-points of its own for the field's response): 88 s on 16 vCPUs (AMD EPYC)."]}}